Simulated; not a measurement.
{"formula": "KMo3S3", "space_group": "P6_3/m", "property": "phonon-limited electrical resistivity", "method": {"name": "An attempt at harmonic phonons and their coupling to the electrons by linear response in r²SCAN, without spin–orbit coupling", "program": "dft", "known_error": "In our tests it gave 0.35 to 1.6 times the measured resistivities of 37 compounds, and typically 0.85 times."}, "caution": "The crystal's structure or ground state is in some doubt; see the notes after the results.", "values": {"resistivity_300K_microohm_cm": null}, "structure": {"cell": {"a": 8.861, "c": 4.419}, "sites": [["K", "2c", "1/3", "2/3", 0.25], ["Mo", "6h", 0.0328, 0.1857, 0.25], ["S", "6h", 0.3527, 0.2886, 0.25]], "relaxed_in": "r²SCAN", "starting_structure": "a calculated one from the Materials Project"}, "ground_state": {"method": "r²SCAN", "program": "dft", "energy_above_hull_meV_per_atom": 0, "magnetic_order": "none"}, "notes_on_the_results": {"notes": ["No value is given. On its mesh of k-points, and without spin–orbit coupling, r²SCAN gives it a gap of about 0.9 eV, so the linear response wasn't started. The crystal may be a semiconductor, or a semimetal whose small pockets that mesh misses.", "The remaining notes are on the crystal's structure and ground state.", "The ground state's bands, in r²SCAN, touch or overlap only slightly, and that functional can close a real gap."]}, "run_times": {"this_property": ["r²SCAN single point, 2 runs (14 atoms): 13 s (45 k-points) and 20 s (225 k-points) on 4 vCPUs.", "r²SCAN relaxation (14 atoms, 45 k-points, 2 steps): 17 s on 4 vCPUs (Intel Xeon).", "Together these used 3.3 vCPU-minutes."]}}